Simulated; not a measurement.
{"formula": "Mg4Zn3Ga", "space_group": "R-3m", "property": "optical response and colour of a metal", "method": {"name": "r²SCAN", "program": "dft", "known_error": "In our tests on 21 metals, its reflectance near 633 nm missed the measured one by 4 percentage points in the median, but by 19 to 28 in copper, TiN and AuAl₂, and in an earlier test by 38 in VN."}, "notes": ["The spectrum is that of independent particles, without local fields or spin–orbit coupling. The free electrons' damping isn't calculated, but taken as 0.1 eV. The transitions between bands are smeared by 0.1 eV, and their lifetimes, which would smooth peaks and dips, are left out.", "A reflectance is a flat surface's at normal incidence, and the colour is that of its mirror reflection in daylight. They and ε are means over polarisations. The film is free-standing and has that mean ε, and the sunlight is AM1.5G. The sphere is far smaller than the wavelength, and a value for a range is a mean over photon energy. The dip is the lowest clear local minimum from 390 to 750 nm, and its place is only rough.", "The lowest plasmon is taken as the first energy at which ε₁ rises through zero with an ε₂ under 2, or under 5 if that zero is sharp. The strongest peak of energy loss can lie far higher. Over 8 eV ε₁ often grazes zero, so the plasmon can be many eV wide, and another zero could have counted. Its energy hasn't been tested against measurement."], "values": {"unscreened_plasma_energy_of_free_electrons_eV": 8.61, "least_unscreened_plasma_energy_over_polarisations_eV": 8.55, "polarisation_of_plasmon_and_onset": "none, as they are those of the mean ε", "lowest_plasmon_eV": 12.34, "interband_onset_eV": null, "reflectance_percent": {"450 nm": 73, "550 nm": 75, "633 nm": 90, "650 nm": 90}, "permittivity_at_633_nm": {"ε1": -26, "ε2": 7.7}, "dip_in_reflectance": {"wavelength_nm": 520, "reflectance_percent": 66}, "interband_ε2": {"0.5 eV": 98, "0.75 eV": 108, "1 eV": 50, "1.25 eV": 23, "1.5 eV": 14, "2 eV": 6.4, "3 eV": 11, "5 eV": 1.4}, "plasmonic_quality_−ε1/ε2_at_633_nm": 3.4, "colour_CIELAB": {"L*": 91, "a*": 10, "b*": 4, "C*": 11}, "sunlight_absorbed_by_an_opaque_piece_percent": 14, "daylight_through_a_10_nm_film_percent": 29, "width_of_hyperbolic_range_eV": 0.0, "absorption_of_a_small_sphere_in_water_um2_per_um3": {"400 to 700 nm": 9.5, "700 to 1350 nm": 0.84}, "mean_interband_ε2_from_800_to_2500_nm": 54}, "structure": {"cell": {"a": 4.647, "c": 22.696}, "sites": [["Mg", "6c", 0, 0, 0.1244], ["Mg", "6c", 0, 0, 0.3745], ["Zn", "3a", 0, 0, 0], ["Zn", "6c", 0, 0, 0.2513], ["Ga", "3b", 0, 0, 0.5]], "relaxed_in": "r²SCAN", "starting_structure": "a calculated one from the Alexandria database"}, "ground_state": {"method": "r²SCAN", "program": "dft", "energy_above_hull_meV_per_atom": 75, "magnetic_order": "none"}, "notes_on_the_results": {"notes": ["With the transitions between bands, the lowest plasmon lies at 12.34 eV, where the mean ε₁ rises through zero and ε₂, with the free electrons' part, is 0.33.", "Up to 8 eV, the mean ε₂ of the transitions between bands has a local peak of 16 at 2.6 eV. It is already over 1 at 0.3 eV, the lowest energy that is looked at, so no onset is given. A clear window, in which it stays under 1 just above the plasmon, is looked for only where the plasmon lies under 5 eV.", "Between 0.5 and 5 eV, a small sphere of it in water absorbs with its most prominent peak at 2.32 eV, where its cross-section for each volume is 16 μm² per μm³ and ε is −11 + 11i for the polarisation that absorbs most. By 5 eV that cross-section has risen further, to 89. The sphere's plasmon needs ε₁ near −3.5 and a small ε₂."]}, "run_times": {"this_property": ["r²SCAN single point with independent-particle optics (8 atoms, 500 k-points, 88 bands, k·p interpolation between the k-points): 66 s on 4 vCPUs (AMD EPYC)."]}}